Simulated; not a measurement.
{"formula": "Cu2IrO5", "space_group": "C2/c", "property": "Mössbauer parameters", "of": {"nucleus": "193Ir"}, "method": {"name": "r²SCAN", "program": "dft", "known_error": "These runs use the DFT code's usual PAW data, as the ground state did."}, "notes": ["The hyperfine field rests on the calculated magnetic order, leaves out its orbital and dipolar parts, which can be as large, and isn't given as a value. It has hardly been tested at this nucleus, and may be several times off.", "Spin–orbit coupling is left out, which can move the gradients at and beside Ir. In our tests it moved some heavy elements' by next to nothing, and Bi's in Bi₂Se₃ by over half.", "The gradients are those of the magnetic state, whose order, uneven filling of the orbitals or slight distortion can give a site a gradient or an asymmetry that the structure's symmetry forbids.", "The gradient at Ir depends on how its open d shell is filled, which spin–orbit coupling, left out here, can change. In our tests on four salts of Fe with nearly degenerate d orbitals, the splittings were mostly 1.6 to 3 times too large.", "A range runs over a site's atoms, which the magnetic state makes differ.", "The remaining notes are on the crystal's structure and ground state.", "r²SCAN binds monovalent Cu in oxides too weakly against divalent Cu and the metal, by about 0.1 eV for each Cu atom in our test against measurement. So it makes Cu₂O unstable against CuO and Cu, though the real one is stable.", "Without a U, r²SCAN can turn an insulating oxide or halide with moments into a metal.", "r²SCAN can give a metal moments that are too large, or that the real one lacks, and can choose the wrong order."], "caution": "The crystal's structure or ground state is in some doubt; see the notes after the results.", "structure": {"cell": {"a": 9.669, "b": 5.281, "c": 6.977, "beta": 111.84}, "sites": [["Cu", "8f", 0.1281, 0.4767, 0.2183], ["Ir", "4a", 0, 0, 0], ["O", "4e", 0, 0.8306, 0.25], ["O", "8f", 0.0781, 0.3366, 0.4507], ["O", "8f", 0.1899, 0.1389, 0.1454]], "relaxed_in": "r²SCAN", "starting_structure": "a calculated one from the Alexandria database"}, "values": {"sites": {"Ir": {"isomer_shift_mm_per_s": {"from": 0.0, "to": 0.02}, "quadrupole_splitting_mm_per_s": {"from": -2.68, "to": -1.78}, "Vzz_1e21_V_per_m2": {"from": -16.8, "to": -11.0}, "asymmetry": {"from": 0.46, "to": 0.57}, "contact_hyperfine_field_T": null}}}, "ground_state": {"method": "r²SCAN", "program": "dft", "energy_above_hull_meV_per_atom": 70, "magnetic_order": "antiferromagnetic"}, "notes_on_the_results": {"notes": ["The parameters are for atoms at rest. Velocities are for the γ ray of 73 keV. The splitting has the sign of eQVzz, for the ground level's tabulated quadrupole moment Q of +751 mb (Stone, IAEA, INDC(NDS)-0833, 2021).", "At Ir the calculation gives a contact hyperfine field of size 5.7 to 19.0 T.", "By Löwdin's projections in the DFT code, Ir's d orbitals hold 6.79 electrons, and dxy + dx²−y² − (dxz + dyz)/2 − dz² is −0.22, with z along the axis of Vzz. These counts move charge from anions to cations, so they compare only between sites with like neighbours, and to about 0.03 electron. A positive imbalance makes Vzz more positive, but uneven p orbitals, which aren't counted, often outweigh it.", "The isomer shift is against Ir metal, from the density at the nucleus by a straight line that is fitted to the measured shifts of 7 sites. So few sites make the known error itself unsure, and five of them are complex ions, which we calculated in salts of our own choice.", "The remaining notes are on the crystal's structure and ground state.", "In its magnetic order, a distortion strains the crystal by up to 1.0% and shifts atoms by up to 0.05 Å, which is averaged out in the structure that is given."]}, "run_times": {"this_property": ["r²SCAN single point with electric field gradients (32 atoms, 336 k-points, spin-polarised): 3.9 min on 16 vCPUs (Intel Xeon).", "r²SCAN single point with electric field gradients on a coarser k-mesh as a check (32 atoms, 160 k-points, spin-polarised): 2.8 min on 16 vCPUs (Intel Xeon).", "r²SCAN single point (32 atoms, 270 k-points, spin-polarised): 4.9 min on 16 vCPUs (AMD EPYC).", "Together these used 3.1 vCPU-hours."]}}